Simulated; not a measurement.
{"formula": "Mn2Cu4InSn", "space_group": "R-3m", "property": "electric field gradients and quadrupole couplings", "method": {"name": "r²SCAN", "program": "dft", "known_error": "In our tests on 74 crystals, none a known magnet or with a U, 83 quadrupole couplings lay typically 10% from the measured ones, but small ones can be far off, and in four salts with nearly degenerate d orbitals Fe's Mössbauer splittings were mostly 1.6 to 3 times too large."}, "notes": ["The gradients are for atoms at rest. Vzz is the tensor's principal value of largest size. A coupling is the size of eQVzz/h, for the isotope's tabulated quadrupole moment Q (Stone, IAEA, INDC(NDS)-0833, 2021). A site's number counts its element's sites in the structure's order.", "Spin–orbit coupling is left out, which can move the gradients at and beside In and Sn. In our tests it moved some heavy elements' by next to nothing, and Bi's in Bi₂Se₃ by over half.", "The gradients are those of the magnetic state, whose order, uneven filling of the orbitals or slight distortion can give a site a gradient or an asymmetry that the structure's symmetry forbids. Where it makes a site's atoms differ, the largest is given. An NQR line leaves out the hyperfine field of that order, which would split it.", "The remaining notes are on the crystal's structure and ground state.", "r²SCAN can give a metal moments that are too large, or that the real one lacks, and can choose the wrong order."], "caution": "Some of these results are doubtful; see the notes after them.", "structure": {"cell": {"a": 4.37, "c": 21.43}, "sites": [["Mn", "6c", 0, 0, 0.2509], ["Cu", "6c", 0, 0, 0.1248], ["Cu", "6c", 0, 0, 0.3749], ["In", "3a", 0, 0, 0], ["Sn", "3b", 0, 0, 0.5]], "relaxed_in": "r²SCAN", "starting_structure": "a calculated one from the Alexandria database"}, "values": {"sites": {"Mn": {"Vzz_1e21_V_per_m2": 0.07, "asymmetry": 0.0, "isotope": "55Mn", "quadrupole_coupling_size_MHz": 0.519, "highest_NQR_line_MHz": 0.156}, "Cu1": {"Vzz_1e21_V_per_m2": -0.51, "asymmetry": 0.0, "Vzz_axis": "along c (along its bonds to In and Mn)", "isotope": "63Cu", "quadrupole_coupling_size_MHz": 2.69, "highest_NQR_line_MHz": 1.35}, "Cu2": {"Vzz_1e21_V_per_m2": 0.52, "asymmetry": 0.0, "Vzz_axis": "along c (along its bonds to Mn and Sn)", "isotope": "63Cu", "quadrupole_coupling_size_MHz": 2.76, "highest_NQR_line_MHz": 1.38}, "In": {"Vzz_1e21_V_per_m2": null}, "Sn": {"Vzz_1e21_V_per_m2": 0.2, "asymmetry": 0.0}}}, "ground_state": {"method": "r²SCAN", "program": "dft", "energy_above_hull_meV_per_atom": 43, "magnetic_order": "ferromagnetic"}, "notes_on_the_results": {"notes": ["In 10²¹ V/m², Vzz comes out as −0.11 (asymmetry 0.00) at In. That isn't given as a value, since it changes much with the k-points.", "By Löwdin's projections, Cu1's d orbitals hold 9.76 electrons, and dxy + dx²−y² − (dxz + dyz)/2 − dz² is −0.01, with z along the axis of Vzz; Cu2's d orbitals hold 9.76 electrons, and dxy + dx²−y² − (dxz + dyz)/2 − dz² is +0.01, with z along the axis of Vzz. These counts move charge from anions to cations, so they compare only between sites with like neighbours, and to about 0.03 electron. A positive imbalance makes Vzz more positive, but uneven p orbitals, which aren't counted, often outweigh it.", "At Mn and Sn, a coarser mesh of k-points may change the gradient by up to a quarter, or by 0.04 × 10²¹ V/m² where it is small."]}, "run_times": {"this_property": ["r²SCAN single point with electric field gradients, 2 runs (8 atoms, spin-polarised): 49 s (1,728 k-points) and 89 s (4,000 k-points) on 16 vCPUs (AMD EPYC).", "r²SCAN single point (8 atoms, 864 k-points, spin-polarised): 28 s on 16 vCPUs (AMD EPYC).", "Together these used 44 vCPU-minutes."]}}